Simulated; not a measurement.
{"formula": "MgV4O9", "space_group": "P4/n", "property": "lattice thermal conductivity", "of": {"temperature_K": 300}, "method": {"name": "the phonons' Boltzmann equation with three-phonon, four-phonon and isotope scattering but none by spins, and wave-like tunnelling between branches, on forces from r²SCAN+U", "program": "The DFT code, phono3py 4.13 and FourPhonon 1.3, with our own scripts for the force constants", "known_error": "In our test of r²SCAN near 300 K on 7 crystals with such strongly damped phonons, it was typically a factor of 1.4 from the measured value, and mostly too low. None of those was a metal or a magnet, or held hydrogen."}, "notes": ["The crystal is taken as perfectly ordered, and any mixing of its elements on one kind of site, as in a solid solution, would usually lower the conductivity, and greatly if their masses differ widely.", "The conductivity is a mean over directions, for the perfect lattice as it is at 0 K, whether or not that survives to this temperature.", "The force constants were fitted to the forces in 50 randomly displaced supercells, with Born charges found by perturbation theory with PBEsol+U, on the crystal as relaxed in that, with a U of 2.4 eV on V.", "The forces are those of the antiferromagnetic state that was calculated, at 0 K. Heat that the spins carry is left out, and so is their scattering of phonons. That scattering would lower the lattice's part, above all where the spins are disordered. In our test at 300 K, MnF₂, MnO and MnTe, and NiO and Fe₂O₃ with a U, came out at 0.7 to 1.4 times their measured conductivities, but Cr₂O₃ at 3.4 times.", "The strongest bonds set the cubic forces' share, which says little of a loosely held atom.", "The carriers' medians are weighted by the heat that each mode carries, and that of the free path needn't be the product of the other two. These medians follow whichever modes still carry the heat, so more scattering can raise them.", "Branches are counted from the lowest at each wavevector.", "The phonons' mesh has 225 wavevectors, and a listed mode's share of the heat is that of all its equivalent wavevectors together. The modes nearest Γ also stand for the longer waves that the mesh misses, so their shares, and those of the lowest frequencies, depend on the mesh. The four-phonon rates are sampled at random, so the lifetime and share of a mode that is scattered mostly that way can be far off.", "Tunnelling between branches is in the conductivity, and is left out of the shares of the heat and of the medians.", "An element's sites are numbered in the order in which the structure lists them.", "The heat capacity and the diffusivity too are the vibrations' alone.", "Wavevectors q are in the reciprocal axes of the conventional cell.", "The remaining notes are on the crystal's structure and ground state.", "r²SCAN+U can choose the wrong magnetic order, or give one to a crystal that really has none.", "A U can give moments to a compound with one d electron that really has none, as it does the metal SrVO₃, and VO₂, whose ions really pair."], "caution": "Some of these results are doubtful; see the notes after them.", "values": {"conductivity_W_per_m_K": 1.8, "conductivity_by_axis_W_per_m_K": {"a": 2.1, "b": 2.1, "c": 1.3}, "isotopically_pure_conductivity_W_per_m_K": 1.8, "conductivity_in_100_nm_grains_W_per_m_K": 1.8, "conductivity_by_axis_within_one_100_nm_grain_W_per_m_K": {"a": 2.0, "b": 2.0, "c": 1.2}, "frequency_below_which_heat_is_carried_in_100_nm_grains_cm-1": {"50%": 252, "90%": 621}, "percent_of_heat_by_the_lowest_three_branches_in_100_nm_grains": 28, "lattice_thermal_diffusivity_mm2_per_s": 0.69, "isochoric_heat_capacity_MJ_per_m3_K": 2.63, "heat_carriers": {"median_free_path_nm": 1.5, "median_speed_km_per_s": 2.2, "median_lifetime_ps": 0.72, "percent_of_heat_capacity_that_carries_half_the_heat": 8.2}, "frequency_below_which_heat_is_carried_cm-1": {"50%": 236, "90%": 614}, "percent_of_heat_by_frequency_cm-1": {"0 to 100": 34, "100 to 200": 14, "200 to 300": 10, "300 to 400": 12, "400 to 500": 12, "500 to 600": 7, "600 to 700": 7, "over 700": 4}, "percent_of_heat_by_branch": {"1": 7, "2": 12, "3": 11, "4": 4, "5": 3, "6": 3, "7 to 84": 61}, "modes_that_carry_the_most_heat": [{"branch": 3, "at": "q = (0, 0, 1/9)", "equivalent_wavevectors": 2, "frequency_cm-1": 40, "speed_km_per_s": 5.2, "lifetime_ps": 10.0, "percent_of_heat": 4.6}, {"branch": 2, "at": "q = (1/5, 0, 1/9)", "equivalent_wavevectors": 8, "frequency_cm-1": 39, "speed_km_per_s": 3.6, "lifetime_ps": 4.5, "percent_of_heat": 3.7}, {"branch": 3, "at": "q = (1/5, 0, 0)", "equivalent_wavevectors": 4, "frequency_cm-1": 56, "speed_km_per_s": 6.2, "lifetime_ps": 1.7, "percent_of_heat": 2.5}, {"branch": 3, "at": "q = (1/5, 0, 1/9)", "equivalent_wavevectors": 8, "frequency_cm-1": 63, "speed_km_per_s": 5.5, "lifetime_ps": 0.84, "percent_of_heat": 1.6}, {"branch": 2, "at": "q = (1/5, 0, 0)", "equivalent_wavevectors": 4, "frequency_cm-1": 21, "speed_km_per_s": 2.5, "lifetime_ps": 4.7, "percent_of_heat": 1.2}, {"branch": 1, "at": "q = (1/5, 1/5, 1/9)", "equivalent_wavevectors": 8, "frequency_cm-1": 43, "speed_km_per_s": 3.3, "lifetime_ps": 1.5, "percent_of_heat": 1.0}, {"branch": 2, "at": "q = (1/5, 0, 2/9)", "equivalent_wavevectors": 8, "frequency_cm-1": 59, "speed_km_per_s": 3.5, "lifetime_ps": 1.4, "percent_of_heat": 0.8}, {"branch": 1, "at": "q = (0, 0, 1/9)", "equivalent_wavevectors": 2, "frequency_cm-1": 20, "speed_km_per_s": 2.6, "lifetime_ps": 6.8, "percent_of_heat": 0.8}], "heat_capacity_weighted_anharmonic_linewidth_percent_of_frequency": 6.4, "cubic_forces_at_classical_thermal_displacements_percent_of_harmonic": 16, "four_phonon_percent_of_heat_carrying_phonons_scattering": 18, "tunnelling_percent_of_conductivity": 37}, "structure": {"origin_choice": 2, "cell": {"a": 8.165, "c": 4.821}, "sites": [["Mg", "2c", 0.25, 0.25, 0.317], ["V", "8g", 0.0338, 0.6584, 0.1401], ["O", "2a", 0.25, 0.75, 0], ["O", "8g", 0.0138, 0.3164, 0.5376], ["O", "8g", 0.0472, 0.1455, 0.0426]], "relaxed_in": "r²SCAN+U (U = 1 eV on V)", "starting_structure": "a calculated one from the Alexandria database"}, "ground_state": {"method": "r²SCAN+U", "program": "dft", "energy_above_hull_meV_per_atom": 57, "magnetic_order": "antiferromagnetic"}, "notes_on_the_results": {"notes": ["The conductivity would be 19% higher without four-phonon scattering, and unchanged in the relaxation-time approximation.", "Our own correction for the longest sound waves, which phono3py's mesh samples poorly, gives 4% of the conductivity.", "The grains' walls are taken to scatter every phonon. The conductivity in grains includes 0.68 W/(m K) of tunnelling, which was calculated again with the walls' scattering added to the modes' widths. The values by axis within one grain include tunnelling.", "Tunnelling isn't calculated again for the mean values without four-phonon scattering and with one isotope of each element, but is held at 0.68 W/(m K).", "By the fitted force constants, the lowest optical mode at Γ is 62 cm⁻¹, moving the atoms mostly perpendicular to c, with 81% of its kinetic energy on O (74% on O2) and 19% on V; and the lowest mode of the waves that double the cell, at X, is 47 cm⁻¹, with 48% of its kinetic energy on V and 47% on O (28% on O2 and 14% on O3). A mode can be low because its atoms are heavy, so these shares needn't show which atom is held most loosely.", "At 300 K its phonons are strongly damped. Heat then also shifts their frequencies, which is left out, and can change the value by a third or more.", "A separate calculation of its harmonic spectrum, by frozen waves, found no imaginary mode at its own wavevectors."]}, "run_times": {"this_property": ["Drawing of randomly displaced supercells: 3 s on 4 vCPUs (AMD EPYC).", "r²SCAN+U single point, 54 runs (spin-polarised): from 23 s (84 atoms, 4 k-points) to 2.1 min (140 atoms, 2×2×2 k-mesh) on 16 vCPUs (AMD EPYC), summing to 40 min.", "PBEsol+U single point, 3 runs (28 atoms, spin-polarised): from 40 s (45 k-points) to 62 s (128 k-points) on 4 vCPUs (Intel Xeon), summing to 2.5 min.", "PBEsol+U search for the lowest filling of the orbitals (28 atoms, 8 k-points, spin-polarised, light settings): 12 s on 4 vCPUs (Intel Xeon 6975P-C).", "PBEsol+U relaxation (28 atoms, 45 k-points, spin-polarised, 5 steps): 42 s on 4 vCPUs (Intel Xeon 6975P-C).", "PBEsol+U single point with band energies, 3 runs (28 atoms, 128 k-points, spin-polarised): from 53 s (bands at 6 k-points) to 2.0 min (bands at 10 k-points) on 4 vCPUs, summing to 4.7 min.", "PBEsol+U DFPT permittivity and Born charges with their ground state (28 atoms, 48 k-points, further k-points of its own for the field's response, spin-polarised): 48 s on 16 vCPUs (AMD EPYC).", "phono3py and FourPhonon, phonon Boltzmann transport with three-phonon scattering and randomly sampled four-phonon processes, after a fit of force constants to given forces (28 atoms, 225 three-phonon q-points): 6.5 min on 16 vCPUs (AMD EPYC).", "Together these used 13 vCPU-hours."]}}